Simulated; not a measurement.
{"formula": "Y5TeSe4", "space_group": "C2/m", "property": "electric field gradients and quadrupole couplings", "method": {"name": "r²SCAN+rVV10", "program": "dft", "known_error": "In our tests on 74 crystals, 83 quadrupole couplings of various elements lay typically 10% from the measured ones, and within 25% four times in five, though small ones can be far off."}, "notes": ["The gradients are for atoms at rest. Vzz is the tensor's principal value of largest size. A site's number counts its element's sites in the structure's order.", "Spin–orbit coupling is left out, which can move the gradients at and beside Te. In our tests it moved some heavy elements' by next to nothing, and Bi's in Bi₂Se₃ by over half."], "caution": "Some of these results are doubtful; see the notes after them.", "structure": {"cell": {"a": 13.646, "b": 4.109, "c": 10.114, "beta": 119.61}, "sites": [["Y", "2a", 0, 0, 0], ["Y", "4i", 0.2093, 0, 0.8148], ["Y", "4i", 0.3877, 0, 0.6077], ["Te", "2c", 0, 0, 0.5], ["Se", "4i", 0.2041, 0, 0.2942], ["Se", "4i", 0.4055, 0, 0.1066]], "relaxed_in": "r²SCAN+rVV10", "starting_structure": "a calculated one from the Alexandria database"}, "values": {"sites": {"Y1": {"Vzz_1e21_V_per_m2": -0.6, "asymmetry": 0.86}, "Y2": {"Vzz_1e21_V_per_m2": 0.12, "asymmetry": 0.1}, "Y3": {"Vzz_1e21_V_per_m2": 0.69, "asymmetry": 0.21}, "Te": {"Vzz_1e21_V_per_m2": 3.22, "asymmetry": 0.43}, "Se1": {"Vzz_1e21_V_per_m2": 2.3, "asymmetry": 0.29, "Vzz_axis": "at 74° to its shortest bond (to Y)"}, "Se2": {"Vzz_1e21_V_per_m2": -1.79, "asymmetry": 0.04, "Vzz_axis": "at 30° to its shortest bond (to Y)"}}}, "ground_state": {"method": "r²SCAN+rVV10", "program": "dft", "energy_above_hull_meV_per_atom": 33, "magnetic_order": "none"}, "notes_on_the_results": {"notes": ["By Löwdin's projections, Se1's p orbital along the axis of Vzz holds 1.54 electrons, and the two across it 1.55 each on average; Se2's p orbital along the axis of Vzz holds 1.57 electrons, and the two across it 1.56 each on average. These counts move charge from anions to cations, so they compare only between sites with like neighbours, and to about 0.03 electron. In our tests an imbalance of under 0.2 electron followed the gradient poorly.", "At Y1, Y2, Y3 and Te, a coarser mesh of k-points may change the gradient by up to a quarter, or by 0.04 × 10²¹ V/m² where it is small.", "Where the asymmetry is near 1, Vzz's sign and axis say little."]}, "run_times": {"this_property": ["r²SCAN+rVV10 single point with electric field gradients, 2 runs (10 atoms): 28 s (800 k-points) and 45 s (1,701 k-points) on 16 vCPUs (AMD EPYC).", "r²SCAN+rVV10 single point (10 atoms, 400 k-points): 25 s on 16 vCPUs (AMD EPYC).", "Together these used 26 vCPU-minutes."]}}